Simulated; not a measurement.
{"material": "Fm-3m Co₂MnSi(110) on P4/mmm MnPt(110)", "family": "joints between two conductors", "design": {"substrate": "MnPt", "film": "Co2MnSi", "fit": 1}, "method": "One abrupt interface between two stoichiometric slabs in vacuum, at 0 K, with the film strained to the substrate. Indices are on the axes of each space group's standard setting. Each crystal was relaxed beforehand in r²SCAN+rVV10 in VASP. The learned potential PET-MAD ranked its faces and endings, and with D3 chose the arrangement, and but for magnetic metals and some other magnets set the film's thinning and inner displacements and each slab's far face, which DFT holds as they are. r²SCAN+rVV10 in our DFT code (PAW, 480 eV, dipole correction) relaxed up to 6 Å on each side of the interface, and the same atoms of each slab alone, for up to three pairs of endings. The values are those of the pair with the highest work of separation less the cost of its two cuts, which is the potential's less what the bare slabs gain in DFT.", "check_against_measurements": {"summary": "The works were compared with published values for 30 pairs. The 6 pairs of solid elements, whose values rest on estimated surface energies, were 0.27 J/m² off (root mean square), but the 24 of a metal on a carbide, nitride or boride, mostly measured as liquid drops and then raised by 28% (the median by which the solid metals' calculated surface energies exceed their liquids' measured surface tensions), were 1.3 J/m² too high on average, and their differences hardly beat predicting none (1.15 against 1.26 J/m²). The work functions of 41 faces, nearly all of elements, were 0.31 eV off, and 0.11 eV too low on average. Works between other compounds, and the distance, are unchecked. About a fifth of the library was added after this comparison: most of its magnets, ordered alloys and semimetals, every crystal of over 24 atoms, and those with Pr, Nd or a noble gas.", "properties": {"work of separation": {"bar": "missed, with an error in a change of 1.18 J/m², against a bar of 0.45 and 1.44 for predicting no change", "least_change_taken_as_resolved": "1.45 J/m²"}, "contact potential": {"bar": "missed, with an error in a change of 0.41 eV, against a bar of 0.30 and 0.82 for predicting no change", "least_change_taken_as_resolved": "0.45 eV"}}}, "warnings": ["r²SCAN often makes a magnetic metal's moments too large, as it may MnPt's.", "Only one relative direction of the two magnets' spins was tried.", "Nothing tests how far the two crystals would react in time, or whether this interface could be grown. Other faces, endings or oxygen contents can give very different values."], "substrate": {"formula": "MnPt", "space_group": "P4/mmm", "lattice_lengths_A": [2.826, 2.826, 3.649], "face": "(110)", "cells_in_the_ending": 1, "outer_planes_before_relaxing": "MnPt, MnPt at 2.0 Å", "on_the_relaxed_bare_face": "each element's outermost atom lies at a depth of 0.0 Å for Mn and 0.2 Å for Pt", "bare_work_function_eV": 4.57}, "film": {"formula": "Co2MnSi", "space_group": "Fm-3m", "lattice_lengths_A": [5.573, 5.573, 5.573], "face": "(110)", "cells_in_the_ending": 1, "outer_planes_before_relaxing": "Co₂MnSi, Co₂MnSi at 2.0 Å", "on_the_relaxed_bare_face": "each element's outermost atom lies at a depth of 0.0 Å for Mn, 0.1 Å for Co and 0.2 Å for Si", "note": "The lattice lengths are the unstrained crystal's, and the bare levels the strained film's.", "bare_work_function_eV": 4.77}, "fit": "2 cells of Co₂MnSi(110) on 3 of MnPt(110), with [1-10] along [1-10], in 43.7 Å² and 84 atoms; the film is strained by +1.4% and −1.8% in the plane and +0.2% along its normal", "values": {"work_of_separation_J_per_m2": 4.07, "shortest_distance_across_A": 2.33, "contact_potential_eV": 0.2}, "standard_errors": {}, "definitions": {"work_of_separation_J_per_m2": "The energy to part the interface into two relaxed slabs, with the film still strained.", "shortest_distance_across_A": "The shortest distance between an atom of the substrate and one of the film.", "contact_potential_eV": "The film's work function less the substrate's, on the bare faces that join."}, "search": ["the learned potential PET-MAD, with D3's dispersion, relaxed 32 placings, and has a work of separation of 4.68 J/m² for this one", "MnPt ends, before relaxing and in one cell of its face, in MnPt, MnPt at 2.0 Å", "Co₂MnSi ends, before relaxing and in one cell of its face, in Co₂MnSi, Co₂MnSi at 2.0 Å", "MnPt's (110) is (100) on the fcc-like axes that are often used for it", "the potential has no spin, and was given V in place of Mn and Ni in place of Co", "in the search, magnetic MnPt kept its bulk's structure throughout", "in the search, ferromagnetic Co₂MnSi kept its bulk's structure throughout"], "other_endings": [], "bonding": "shortest distance across 2.33 Å (Si–Pt, the film's atom first); contacts within 1.17 times their covalent radii and 0.7 Å of both atoms' shortest: Si–Pt 6.9 per nm² at 2.33–2.74 Å, Co–Mn 13.7 per nm² at 2.39–2.84 Å, Mn–Pt 4.6 per nm² at 2.51–2.52 Å, Co–Pt 9.1 per nm² at 2.86–2.88 Å, Mn–Mn 9.1 per nm² at 2.96–2.99 Å", "magnetism": ["bulk MnPt is antiferromagnetic, with 4.0 µB on Mn, which came lowest from 6 collinear starts in VASP's r²SCAN before it was relaxed, by 72 meV for each magnetic atom; longer and non-collinear orders weren't tried, and the real crystal's may differ", "in our DFT code's spheres, which differ from VASP's, its magnetic atoms nearest the interface have 3.7 to 3.8 µB on Mn, against 4.2 µB on Mn at the bare face; inside the slab they have 4.0 µB on Mn", "MnPt's cells are counted as magnetic ones, and its slab's moments needn't cancel", "with spins started as in the bulk, the joined cell has 63.8 µB, and its parts 64.1"], "moments_of_the_structures_atoms_bohr_magnetons": [-0.03, -4.23, 4.04, -0.01, -0.0, -4.02, 3.98, -0.01, 0.06, -3.91, 3.73, 0.17, -0.03, -4.23, 4.04, -0.01, 0.0, -4.01, 4.02, 0.03, 0.03, -4.01, 3.82, 0.15, -0.03, -4.23, 4.04, -0.01, -0.0, -4.01, 4.02, -0.01, 0.06, -4.01, 3.82, 0.17, 1.32, 1.32, 3.4, -0.09, 1.11, 1.11, 3.03, -0.07, 1.08, 1.08, 3.05, -0.06, 1.12, 1.12, 3.03, -0.06, 1.11, 1.11, 3.04, -0.06, 1.35, 1.35, 3.39, -0.05, 1.31, 1.31, 3.4, -0.09, 1.1, 1.1, 3.03, -0.07, 1.1, 1.1, 3.09, -0.06, 1.09, 1.09, 3.02, -0.06, 1.14, 1.14, 3.16, -0.07, 1.37, 1.37, 3.38, -0.05], "structure": {"cell_A": [[0.0, 3.996, 0.0], [-10.946, 0.0, 0.0], [0.0, 0.0, 35.84]], "symbols": "Pt Mn Mn Pt Pt Mn Mn Pt Pt Mn Mn Pt Pt Mn Mn Pt Pt Mn Mn Pt Pt Mn Mn Pt Pt Mn Mn Pt Pt Mn Mn Pt Pt Mn Mn Pt Co Co Mn Si Co Co Mn Si Co Co Mn Si Co Co Mn Si Co Co Mn Si Co Co Mn Si Co Co Mn Si Co Co Mn Si Co Co Mn Si Co Co Mn Si Co Co Mn Si Co Co Mn Si", "substrate_atoms": 36, "positions_from_the_learned_potential_A": [[-5.47, 0.0, 6.93], [-7.3, 2.0, 6.93], [-7.3, 0.0, 8.93], [-5.47, 2.0, 8.93], [-5.47, 0.0, 10.92], [-7.3, 2.0, 10.92], [-7.3, 0.0, 12.92], [-5.47, 2.0, 12.92], [-5.47, 0.0, 14.92], [-7.3, 2.0, 14.92], [-7.3, 0.0, 16.92], [-5.47, 2.0, 16.92], [-1.82, 0.0, 6.93], [-3.65, 2.0, 6.93], [-3.65, 0.0, 8.93], [-1.82, 2.0, 8.93], [-1.82, 0.0, 10.92], [-3.65, 2.0, 10.92], [-3.65, 0.0, 12.92], [-1.82, 2.0, 12.92], [-1.82, 0.0, 14.92], [-3.65, 2.0, 14.92], [-3.65, 0.0, 16.92], [-1.82, 2.0, 16.92], [-9.12, 0.0, 6.93], [0.0, 2.0, 6.93], [0.0, 0.0, 8.93], [-9.12, 2.0, 8.93], [-9.12, 0.0, 10.92], [0.0, 2.0, 10.92], [0.0, 0.0, 12.92], [-9.12, 2.0, 12.92], [-9.12, 0.0, 14.92], [0.0, 2.0, 14.92], [0.0, 0.0, 16.92], [-9.12, 2.0, 16.92], [-0.43, 2.98, 28.91], [-3.17, 2.98, 28.91], [-1.8, 0.99, 28.91], [-4.54, 0.99, 28.91], [-3.17, 0.99, 26.94], [-0.43, 0.99, 26.94], [-4.54, 2.98, 26.94], [-1.8, 2.98, 26.94], [-0.43, 2.98, 24.96], [-3.17, 2.98, 24.96], [-1.8, 0.99, 24.96], [-4.54, 0.99, 24.96], [-3.17, 0.99, 22.99], [-0.43, 0.99, 22.99], [-4.54, 2.98, 22.99], [-1.8, 2.98, 22.99], [-0.43, 2.98, 21.01], [-3.17, 2.98, 21.01], [-1.8, 0.99, 21.01], [-4.54, 0.99, 21.01], [-3.17, 0.99, 19.04], [-0.43, 0.99, 19.04], [-4.54, 2.98, 19.04], [-1.8, 2.98, 19.04], [-5.91, 2.98, 28.91], [-8.64, 2.98, 28.91], [-7.27, 0.99, 28.91], [-10.01, 0.99, 28.91], [-8.64, 0.99, 26.94], [-5.91, 0.99, 26.94], [-10.01, 2.98, 26.94], [-7.27, 2.98, 26.94], [-5.91, 2.98, 24.96], [-8.64, 2.98, 24.96], [-7.27, 0.99, 24.96], [-10.01, 0.99, 24.96], [-8.64, 0.99, 22.99], [-5.91, 0.99, 22.99], [-10.01, 2.98, 22.99], [-7.27, 2.98, 22.99], [-5.91, 2.98, 21.01], [-8.64, 2.98, 21.01], [-7.27, 0.99, 21.01], [-10.01, 0.99, 21.01], [-8.64, 0.99, 19.04], [-5.91, 0.99, 19.04], [-10.01, 2.98, 19.04], [-7.27, 2.98, 19.04]], "relaxed_positions_A": [[-5.47, 0.0, 6.93], [-7.3, 2.0, 6.93], [-7.3, 0.0, 8.93], [-5.47, 2.0, 8.93], [-5.47, 0.0, 10.92], [-7.3, 2.0, 10.92], [-7.3, 0.0, 12.88], [-5.43, 2.0, 12.9], [-5.49, 0.01, 14.86], [-7.3, 2.0, 14.79], [-7.29, 0.01, 16.86], [-5.64, 2.01, 16.85], [-1.82, 0.0, 6.93], [-3.65, 2.0, 6.93], [-3.65, 0.0, 8.93], [-1.82, 2.0, 8.93], [-1.82, 0.0, 10.92], [-3.65, 2.0, 10.92], [-3.62, 0.0, 12.95], [-1.82, 2.0, 12.98], [-1.82, -0.0, 15.03], [-3.64, 2.0, 15.0], [-3.84, 0.01, 16.93], [-1.83, 1.99, 17.09], [-9.12, 0.0, 6.93], [0.0, 2.0, 6.93], [0.0, 0.0, 8.93], [-9.12, 2.0, 8.93], [-9.12, 0.0, 10.92], [0.0, 2.0, 10.92], [-0.03, 0.0, 12.95], [-9.16, 2.0, 12.9], [-9.1, 0.01, 14.86], [-0.0, 2.0, 15.01], [0.2, 0.01, 16.93], [-8.95, 2.01, 16.85], [-0.44, 2.04, 28.99], [-3.18, 2.04, 28.99], [-1.81, 0.04, 28.99], [-4.55, 0.04, 28.99], [-3.18, 0.04, 27.01], [-0.44, 0.04, 27.01], [-4.55, 2.04, 27.01], [-1.81, 2.04, 27.01], [-0.44, 2.04, 25.04], [-3.18, 2.04, 25.04], [-1.81, 0.04, 25.04], [-4.55, 0.04, 25.04], [-3.22, 0.04, 23.1], [-0.4, 0.04, 23.1], [-4.59, 2.03, 23.07], [-1.81, 2.03, 23.11], [-0.41, 2.04, 21.17], [-3.21, 2.04, 21.17], [-1.81, 0.04, 21.22], [-4.57, 0.03, 21.03], [-3.02, 0.03, 19.17], [-0.6, 0.03, 19.18], [-4.4, 2.03, 19.05], [-1.81, 2.03, 19.41], [-5.91, 2.04, 28.99], [-8.65, 2.04, 28.99], [-7.28, 0.04, 28.99], [-10.02, 0.04, 28.99], [-8.65, 0.04, 27.01], [-5.91, 0.04, 27.01], [-10.02, 2.04, 27.01], [-7.28, 2.04, 27.01], [-5.91, 2.04, 25.04], [-8.65, 2.04, 25.04], [-7.28, 0.04, 25.04], [-10.02, 0.04, 25.04], [-8.63, 0.03, 23.01], [-5.94, 0.03, 23.01], [-9.97, 2.03, 23.07], [-7.28, 2.03, 23.0], [-5.9, 2.03, 20.99], [-8.67, 2.03, 20.99], [-7.28, 0.03, 20.93], [-10.0, 0.03, 21.04], [-8.71, 0.02, 18.9], [-5.86, 0.02, 18.9], [-10.16, 2.03, 19.05], [-7.28, 2.02, 19.02]], "largest_force_eV_per_A": 0.053}, "run_times": ["structure search with the learned potential PET-MAD and D3 (84 atoms): 98 s on 16 vCPUs (AMD EPYC).", "r²SCAN+rVV10 relaxation of a slab in our DFT code, 4 runs (36 to 84 atoms): 132 to 1,462 s each on 16 vCPUs (AMD EPYC, Intel Xeon).", "r²SCAN+rVV10 single point of a slab in our DFT code, 3 runs (36 to 84 atoms): 42 to 668 s each on 16 vCPUs (AMD EPYC)."]}